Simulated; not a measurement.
{"formula": "Au3In2Sn2", "space_group": "C2/m", "property": "orbital make-up of the electronic states", "method": {"name": "r²SCAN, with Löwdin's projections of the states", "program": "our DFT code", "known_error": "In our tests on 61 crystals, our DFT code and VASP agreed within 0.05 eV on a centre and 1 point on a share nine times in ten, but another choice of orbitals often changes a share by 10 to 60% of itself, and typically moves a centre by 0.1 eV, or by 0.3 for an early metal's d and 0.7 for a metal's p."}, "notes": ["Our DFT code projects the states on free atoms' orbitals, made orthogonal by Löwdin's method, and our own script averages over energy, so counts and shares are approximate.", "A shell's centre is the mean energy of the middle 80% of its filled states, over all its element's atoms, and its marks are the means around their 10% and 90% points. Its count includes its share of the bonds, so a formally empty shell has one too.", "Energies are from the Fermi level, and states are counted down to −12 eV, or −17 for In 5s, In 5p, Sn 5s and Sn 5p. A shell may have gaps between its marks, so its centre is a mean and needn't be a level. Weight in a distant band can pull a mark far out, and the centre too.", "Densities of states are of both spins, and are converged to about 5%, except beside narrow peaks and in dips. Those at the Fermi level are averaged over about 0.1 eV, so beside a steep edge they take in its tail.", "The rest of the states lies in shells that aren't named, such as most elements' outer s, or in no orbital, as between the atoms. Most metals' empty p shells aren't projected on, so their neighbours' counts and shares take in part of that weight.", "These states are calculated without spin–orbit coupling, which would split Au 5d, In 5p and Sn 5p."], "values": {"filled_shells": {"Au 5d": {"electrons_per_atom": 9.6, "centre_eV": -4.99, "lower_mark_eV": -6.2, "upper_mark_eV": -3.8}, "In 5s": {"electrons_per_atom": 1.4, "centre_eV": -5.19, "lower_mark_eV": -8.2, "upper_mark_eV": -1.0}, "In 5p": {"electrons_per_atom": 1.9, "centre_eV": -3.73, "lower_mark_eV": -8.1, "upper_mark_eV": -0.6}, "Sn 5s": {"electrons_per_atom": 1.6, "centre_eV": -7.05, "lower_mark_eV": -9.6, "upper_mark_eV": -2.0}, "Sn 5p": {"electrons_per_atom": 2.5, "centre_eV": -3.17, "lower_mark_eV": -7.1, "upper_mark_eV": -0.4}}, "states_at_the_fermi_level_per_eV_per_atom": 0.39, "mean_states_per_eV_per_atom_in_ranges_from_the_fermi_level": {"−1.5 to 0 eV": 0.39, "−0.3 to 0 eV": 0.41, "0 to 0.3 eV": 0.38, "0 to 1.5 eV": 0.37}, "shares_at_the_fermi_level_percent": {"Sn 5p": 39, "In 5p": 23, "In 5s": 11, "Au 5d": 10, "Sn 5s": 5, "the rest": 12}, "states_at_the_fermi_level_per_eV_per_atom_of_its_element": {"Au 5d": 0.087, "In 5s": 0.14, "In 5p": 0.32, "Sn 5s": 0.073, "Sn 5p": 0.53}}, "structure": {"cell": {"a": 13.593, "b": 3.779, "c": 6.462, "beta": 90.9}, "sites": [["Au", "2a", 0, 0, 0], ["Au", "4i", 0.2541, 0, 0.3186], ["In", "4i", 0.3507, 0, 0.9222], ["Sn", "4i", 0.0944, 0, 0.6217]], "relaxed_in": "r²SCAN", "starting_structure": "a calculated one from the Alexandria database"}, "ground_state": {"method": "r²SCAN", "program": "our DFT code", "energy_above_hull_meV_per_atom": 79, "magnetic_order": "none"}, "notes_on_the_results": {"notes": ["Within 1.5 eV of the Fermi level the density of states, per eV and atom and averaged over about 0.1 eV, is highest (0.44) at −0.35 eV. Within 1.5 eV of the Fermi level it is lowest (0.34) at +0.85 eV."]}, "run_times": {"this_property": ["Our DFT code, r²SCAN single point with density of states (7 atoms, 600 k-points, 3,240-point k-mesh for the density of states): 47 s on 16 vCPUs (Intel Xeon)."]}}